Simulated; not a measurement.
{"formula": "BiNbO4", "space_group": "C2/c", "property": "relaxed structure and formation energy", "method": {"name": "r²SCAN", "program": "dft", "known_error": "On oxides and halides in our tests, it missed measured formation enthalpies by 0.07 eV per atom and volumes by 1% on average. Its competing phases and elements may have used any of our builds. Put on one zero, their energies agreed within 0.13 meV per atom in nine of ten, but about one magnetic run in fifty ended in another state."}, "notes": ["The values with spin–orbit coupling rest on a further run, with no atom moved. All the others leave it out. In our tests on four compounds of Pb, formation energies lay 0.12 eV per atom below measured enthalpies on average without the coupling, and 0.03 below with it.", "The hull is built from a list of measured and predicted phases of these elements, in the same method. Most of those were relaxed by a learned potential and then loosely by DFT, which in a few left the potential's cell as it was.", "In our tests the cohesive energies of 22 transition metals missed by 0.4 eV per atom on average, and a compound carries its elements' errors in proportion.", "Without spin–orbit coupling, which lowers free atoms of Tl, Pb, Bi and Po, the cohesive energy is too high.", "A label such as O1 counts that element's sites, in the structure's order.", "The formation energy is relative to rhombohedral Bi, bcc Nb and O₂ molecules."], "caution": "Some of these results are doubtful; see the notes after them.", "values": {"formation_energy_eV_per_atom": -2.283, "energy_above_hull_meV_per_atom": 21, "cohesive_energy_eV_per_atom": 5.63, "band_gap_eV": 2.53, "gap_is_direct": true, "least_direct_gap_eV": 2.53, "density_g_per_cm3": 7.26, "volume_Å3_per_atom": 13.94, "magnetic_order": "none", "formation_energy_with_spin_orbit_eV_per_atom": -2.206, "band_gap_with_spin_orbit_eV": 2.51, "least_direct_gap_with_spin_orbit_eV": 2.52, "dimensions_of_bonding": 3, "is_polar": false, "nearest_neighbours_Å": {"Nb–O": 1.96, "Bi–O": 2.13}, "neighbours": {"Bi": "6 O (2 at 2.13, 2 at 2.31 and 2 at 2.75 Å)", "Nb": "6 O (2 at 1.96 and 4 at 2.00 Å) [NbO₆ octahedron, angles 85 to 95°]", "O1": "1 Nb at 2.00 Å and 2 Bi at 2.13 and 2.31 Å", "O2": "2 Nb at 1.96 and 2.00 Å (143° apart) and 1 Bi at 2.75 Å"}, "shortest_distances_of_other_pairs_Å": {"Bi–Bi": 3.57, "Bi–Nb": 3.58, "Nb–Nb": 3.76}, "lowest_mixture_of_other_formulas": [{"formula": "Bi4Nb2O11", "space_group": "P-1", "share_of_atoms": 0.708, "formation_energy_eV_per_atom": -2.01, "structure_is_by_analogy": true}, {"formula": "Nb2O5", "space_group": "C2/c", "share_of_atoms": 0.292, "formation_energy_eV_per_atom": -2.889, "structure_is_from": "the Materials Project"}], "energy_above_that_mixture_meV_per_atom": -17}, "measured": ["Measured on BiNbO4 (phase not stated): band gap 3.5 eV.", "Measured on BiNbO4 (phase not stated): band gap 2.6 eV.", "Measured on BiNbO4 (phase not stated): density 7.297 g/cm³ (from XRD lattice parameters).", "Measured on NbBiO4 (P-1): optical gap 3.36 eV (at an unstated temperature, by diffuse reflectance, on a polycrystal).", "Measured on NbBiO4 (P-1): volume 13.55 Å³/atom (diffraction)."], "structure": {"cell": {"a": 12.155, "b": 4.968, "c": 5.635, "beta": 100.46}, "sites": [["Bi", "4e", 0, 0.2198, 0.25], ["Nb", "4c", 0.25, 0.25, 0], ["O", "8f", 0.0967, 0.0898, 0.9519], ["O", "8f", 0.1979, 0.5178, 0.7391]], "relaxed_in": "r²SCAN", "before_relaxation": {"source": "a calculated one from the Open Quantum Materials Database", "space_group": "C2/c", "cell": {"a": 12.122, "b": 4.969, "c": 5.512, "beta": 105.82}, "sites": [["Bi", "4e", 0, 0.2364, 0.25], ["Nb", "4c", 0.25, 0.25, 0], ["O", "8f", 0.0957, 0.09, 0.9641], ["O", "8f", 0.1907, 0.4498, 0.6711]]}}, "notes_on_the_results": {"notes": ["DFT reaches this structure both by itself and after a learned potential has taken the relaxation's first steps. Its relaxation looked for no distortion of lower symmetry, except any that an order of spins or orbitals brings. A separate calculation of its harmonic phonons, in the same method, gave an imaginary mode. That may mean that the crystal would distort at 0 K. These values are for the structure as given.", "The crystal's relaxation moved far from the starting structure.", "Through its 6 O, Bi shares edges with 2 Bi and 2 Nb, and corners with 4 Nb. Through its 6 O, Nb shares edges with 2 Bi, and corners with 4 Bi and 4 Nb (Nb–O–Nb 143°).", "The crystal lies 21 meV per atom above another structure of this formula, a measured one (COD 1532718) in space group Pnna. That structure has a formation energy of −2.304 eV per atom and 14.0 Å³ per atom, and is listed with 24 atoms in its primitive cell. On its own mesh of k-points, that structure's gap is 3.5 eV in r²SCAN.", "No moments survive from a start with parallel spins.", "The band gap is direct, at the zone-boundary point k = (1, 0, 0). The valence bands are as high at a point near k = (0, 0.14, 0), to within 0.01 eV. Here k is in the reciprocal axes of the conventional cell.", "Without spin–orbit coupling, a wide gap in r²SCAN of an oxide of Bi is typically within about 10% of the measured edge of absorption."]}, "run_times": {"relaxation_and_ground_state": ["The learned potential PET-MAD, first guess at the structure, which DFT may not use (12 atoms): 24 s on 4 vCPUs (Intel Xeon).", "r²SCAN single point, 4 runs (12 atoms): from 6 s (48 k-points) to 17 s (240 k-points) on 4 vCPUs (AMD EPYC), summing to 49 s.", "r²SCAN relaxation, 3 runs (12 atoms): from 10 s (48 k-points, 2 steps) to 16 s (60 k-points, 6 steps) on 4 vCPUs (AMD EPYC), summing to 40 s.", "r²SCAN single point with band energies (12 atoms, 60 k-points, bands at 130 k-points): 6 s on 16 vCPUs (AMD EPYC).", "r²SCAN single point with band energies, 2 runs (12 atoms, 60 k-points): 8 s (bands at 15 k-points) and 9 s (bands at 13 k-points) on 4 vCPUs (AMD EPYC).", "r²SCAN+SOC single point with band energies (12 atoms, 48 k-points, bands at 11 k-points): 5 s on 16 vCPUs (AMD EPYC).", "Together these used 12 vCPU-minutes."]}}